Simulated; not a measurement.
{"formula": "FeCr4F12", "space_group": "Immm", "property": "relaxed structure and formation energy", "method": {"name": "r²SCAN+U (U = 2.5 eV on Fe and 1 eV on Cr)", "program": "dft", "known_error": "On oxides and halides with a U in our tests, it missed measured formation enthalpies by 0.03 eV per atom and volumes by 1% on average. Its competing phases and elements may have used any of our builds. Put on one zero, their energies agreed within 0.13 meV per atom in nine of ten, but about one magnetic run in fifty ended in another state."}, "notes": ["A learned potential took the relaxation's first steps, and DFT finished it. No distortion of lower symmetry was looked for, except any that an order of spins or orbitals brings, so the crystal may be unstable against one.", "The hull is built from a list of measured and predicted phases of these elements, in the same method. Most of those were relaxed by a learned potential and then loosely by DFT, which in a few left the potential's cell as it was.", "The energies of the metals with a U, and of O₂, F₂ and Cl₂, each have a shift that is fitted to measured formation enthalpies.", "In our tests on fluorides of Cr and Co, the method favoured the metal's higher valence by about 0.2 eV per metal atom, which bears on the energy above the hull.", "The states at the Fermi level are averaged over about 0.1 eV.", "A label such as F1 counts that element's sites, in the structure's order.", "The formation energy is relative to Fe's fitted energy, Cr's fitted energy and F₂'s fitted energy.", "Our list of phases has no other structure of this formula, so none was compared.", "r²SCAN+U can choose the wrong magnetic order, or give one to a crystal that really has none."], "caution": "Some of these results are doubtful; see the notes after them.", "values": {"formation_energy_eV_per_atom": -2.77, "energy_above_hull_meV_per_atom": 96, "band_gap_eV": 0.0, "states_at_fermi_level_per_eV_per_atom": 0.2, "unenhanced_sommerfeld_coefficient_mJ_per_K2_per_mol_of_atoms": 0.47, "density_g_per_cm3": 3.65, "volume_Å3_per_atom": 13.16, "magnetic_order": "antiferromagnetic", "kind_of_order_is_decided_in_this_method": false, "net_moment_μB_per_formula_unit": 0.0, "dimensions_of_bonding": 3, "is_polar": false, "nearest_neighbours_Å": {"Cr–F": 1.92, "Fe–F": 2.2}, "neighbours": {"Fe": "8 F (4 at 2.20 and 4 at 2.29 Å) [FeF₈ cube]", "Cr": "6 F (2 at 1.92, 2 at 2.01 and 2 at 2.04 Å) [CrF₆ octahedron, angles 78 to 102°]", "F1": "2 Cr at 1.92 Å (145° apart)", "F2": "2 Cr at 2.01 Å (150° apart) and 1 Fe at 2.29 Å", "F3": "2 Cr at 2.04 Å and 1 Fe at 2.20 Å"}, "shortest_distances_of_other_pairs_Å": {"Fe–Cr": 3.32, "Cr–Cr": 3.67}, "lowest_mixture_of_other_formulas": [{"formula": "CrF3", "space_group": "R-3c", "share_of_atoms": 0.941, "formation_energy_eV_per_atom": -3.044, "structure_is_from": "the Materials Project"}, {"formula": "Fe", "share_of_atoms": 0.059}], "energy_above_that_mixture_meV_per_atom": 96}, "structure": {"cell": {"a": 7.339, "b": 7.767, "c": 7.851}, "sites": [["Fe", "2a", 0, 0, 0], ["Cr", "8k", 0.25, 0.25, 0.25], ["F", "8l", 0, 0.3047, 0.3002], ["F", "8m", 0.1803, 0, 0.238], ["F", "8n", 0.1816, 0.2247, 0]], "relaxed_in": "r²SCAN+U (U = 2.5 eV on Fe and 1 eV on Cr)", "before_relaxation": {"source": "a calculated one from the Alexandria database", "space_group": "Immm", "cell": {"a": 7.503, "b": 7.801, "c": 8.056}, "sites": [["Fe", "2a", 0, 0, 0], ["Cr", "8k", 0.25, 0.25, 0.25], ["F", "8l", 0, 0.3088, 0.2959], ["F", "8m", 0.1792, 0, 0.2506], ["F", "8n", 0.1831, 0.214, 0]]}}, "notes_on_the_results": {"notes": ["Through its 8 F, Fe shares edges with 8 Cr. Through its 6 F, Cr shares edges with 2 Fe, and corners with 6 Cr (Cr–F–Cr 145 to 150°).", "The lowest calculated mixture of competing phases rests on the fitted energy of Fe, with which that metal's compounds are usually off by 0.1 eV for each of its atoms, and seldom by over 0.3. Alloys and other metal-rich compounds of Fe are left out in r²SCAN+U, and one of them might lower the mixture.", "The magnetic order is undecided, since the lowest states are too close to rank with confidence.", "Occupations of the d shells' natural orbitals, out of 1 for each spin, with U = 1 eV on Cr and 2.5 eV on Fe: Fe, majority 1.00 × 5 and minority 0.99, 0.07, 0.05, 0.04, 0.02; Cr, majority 0.98 × 2, 0.97, 0.59, 0.22 and minority 0.15, 0.12, 0.06 × 2, 0.05.", "The electrons with a U may settle in several states, and this is the lowest that a search found in this cell.", "Its Fermi level lies about 0.6 eV above a gap of about 1.6 eV, with 4 electrons between them for every 34 atoms.", "The crystal comes out as a metal with its U, which suits insulators: a U favours moments, and an order of charges or orbitals that would open a gap can be missed."]}, "run_times": {"relaxation_and_ground_state": ["The learned potential PET-OMat, first guess at the structure, which DFT may not use (17 atoms): 11 s on 4 vCPUs (AMD EPYC).", "r²SCAN+U single point, 6 runs (17 atoms): from 17 s (5×5×5 k-mesh, light settings) to 20 s (5×5×5 k-mesh, spin-polarised, light settings) on 4 vCPUs (AMD EPYC), summing to 1.9 min.", "r²SCAN+U single point, 15 runs (spin-polarised, light settings): from 7 s (17 atoms, 5×5×5 k-mesh) to 34 s (34 atoms, 72 k-points) on 16 vCPUs (AMD EPYC), summing to 4.6 min.", "r²SCAN+U search for the lowest filling of the orbitals, 2 runs (spin-polarised, light settings): 45 s (17 atoms, 16 k-points) and 51 s (34 atoms, 8 k-points) on 4 vCPUs (AMD EPYC).", "r²SCAN+U relaxation, 4 runs (spin-polarised): from 27 s (17 atoms, 192 k-points, 7 steps) to 2.8 min (34 atoms, 250 k-points, 8 steps) on 16 vCPUs (AMD EPYC), summing to 5.4 min.", "r²SCAN+U single point with band energies (34 atoms, 250 k-points, bands at 91 k-points, spin-polarised): 2.7 min on 16 vCPUs (AMD EPYC).", "Together these used 3.6 vCPU-hours."]}}